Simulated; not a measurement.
{"subject": "A step of wet etching: the Sc–N bond of Sc(OH)F(H₂O)–NHSc(OH)₂(H₂O), attacked in water by HF₂⁻, with 3 further water molecules", "context": "The cluster is a free molecule that stands for one site of ScN, with no lattice to hold it. A metal starts with at most four neighbours here, fewer than it has in many solids, and so may react far more easily than its film. Its levels include its uptake of water, which is taken to be fast, so they aren't like for like with a nonmetal's. It can take up only the case's own few waters, which it shares with any second metal, so it may still have too few. The etchant is met in buffered and dilute HF. Clusters and etchants are crossed systematically, so this needn't be a workable etch, and one step's rate isn't a film's etch rate.", "cluster_smiles": "[OH][Sc]([OH])(<-[OH2])[NH:2][Sc:1]([OH])(<-[OH2])[F]", "etchant_smiles": "[F-:3].F", "numbered_atoms": "1 is the centre, 2 leaves it, and 3 or an atom like it attacks. Protons on N, O, S and halogens are free to move, so the names are of the starting forms.", "total_charge": -1, "method": {"search": "A learned potential (OrbMol-v2), with a correction for the solvent that we fitted to DFT, searched at random for the complexes, intermediates and saddles, with protons passing directly or by way of the other molecules. It kept only paths on which the named etchant breaks the named bond, though a water may bind the centre too, and which leave the cluster's other bonds whole. So an attack by another of the molecules, on another bond or on a capping group may be faster. It also left out structures with a further bridge to a metal, which can be much lower. Most of that search ran on a quicker network that we taught to copy the potential, which then refined the lowest. A second search tried more of the waters on each metal, and other ways of sharing them and their protons, at the minima and saddles of the likelier paths, and a third did so again at those that then seemed to decide the barrier. DFT converged those that seemed clearly lower, and ωB97M-V chose among them. B3LYP-D4 binds each of a metal's ligands about 10 kJ/mol more weakly than ωB97M-V. That, and its liking for H₃O⁺, were then allowed for in choosing those forms, the paths and the side wells. All structures are closed shells, so no path by way of radicals, or of the solid's own electrons and holes, was searched.", "structures_and_vibrations": "B3LYP-D4 in PySCF, in a C-PCM continuum of water with SMD's radii (but at least 2 Å for metals), then converged the lowest candidates, followed each saddle downhill to both its ends by relaxations in short steps, and gave the vibrations, by differences of its forces. Its basis is def2-SVP on H to F, and def2-TZVP on heavier atoms without the main groups' f functions, with diffuse functions on N, chalcogens and halogens. Every structure, vibration and energy here is from DFT or beyond. ", "energies": "Final energies are single points by PySCF, in the def2-TZVPD basis with density fitting, in SMD's continuum of water at 25 °C, with SMD18's radii for Br and I and at least 2 Å for each metal. Elements past Kr have def2's scalar-relativistic core potentials, and there is no other relativity, no spin–orbit coupling and no counterpoise correction. The second continuum is C-PCM, with 1.2 times the van der Waals radii (1.32 Å for H, and at least 2.4 Å for metals) and no surface tensions. The values in a vacuum are on the same structures. There most ions with two or more negative charges don't bind their last electrons, which only the basis holds in. CCSD(T) is a composite estimate of its basis limit in a vacuum, with ωB97M-V's solvation energy added: Hartree–Fock in quadruple zeta, MP2's correlation extrapolated from triple and quadruple zeta (both by PySCF), and Psi4's DLPNO-CCSD(T) less its local MP2 in triple zeta, with its normal cut-offs, but for a tight one on pairs and looser ones on triples. The bases are jun-cc-pV(n+d)Z for H, B to F and Al to Cl, cc-pwCVnZ for the d block, and aug-cc-pwCVnZ less its highest diffuse shell for the heavier p block, with core potentials from Cu on. The d block's outer cores and the heavier p block's d shells are correlated, and other cores are frozen. On 14 small reactions of ours, the local approximation was 0.014 eV (0.6% of their mean size) from canonical CCSD(T) on average, and at most 0.04 eV (3%), and bound every complex a little too weakly.", "charges_and_bond_orders": "Charges, Wiberg's bond orders (both in intrinsic atomic orbitals) and frontier levels are ωB97M-V's in SMD. Atoms are numbered by their lines in that point's own structure, and angles are in degrees.", "free_energies": "A free energy adds to each method's energy the zero-point and thermal terms of a rigid rotor and harmonic oscillator, with Grimme's free-rotor entropy for soft modes, at 1 mol/L. Each state is the lowest arrangement that was found for it, with no symmetry number or entropy of conformers, so values are for one bond. Changes of conformer and of hydrogen bonds, the moves of protons away from an intermediate's centre or within the reactants' and products' complexes, and a metal's uptake of water are all taken to be fast.", "barriers_and_rates": "The barrier is the largest rise in free energy along the path, from the separate reactants, their complex, or any intermediate that is reached before that rise's top. B3LYP-D4, with estimated thermal terms, judges which minima off the path are so reached. But where such a minimum seemed deep enough to raise the barrier, and its way in lay within about 30 kJ/mol of that top, ωB97M-V at 25 °C settles it for all methods. Every method's barrier is along the path that is lowest by ωB97M-V, which needn't be its own lowest. Rates are Eyring's, with no tunnelling or recrossing. The continuum is that of pure water at 25 °C at every temperature, which is a rough stand-in for a hot or concentrated bath, and its own entropy is counted in the energy. Bringing molecules together costs a gas's entropy here, so a barrier from the separate reactants probably grows too fast with temperature, by roughly 15 kJ/mol in 100 K, and these rates give no reliable activation energy."}, "known_errors": "These calculations missed their check against measurements, in every method. On 31 measured rates of molecules in water, ωB97M-V's barriers are 13 kJ/mol (17%) off on average, which is over a hundredfold in rate. It orders 49 of 53 clearly different pairs of molecules' rates rightly, but its differences are about as far off as the measured ones are large. Against 19 etch rates of Si, Ge and their compounds, each taken as one site's barrier, it's 27 kJ/mol (30%) off, and orders only 16 of 21 clear pairs rightly, so it doesn't predict selectivities. Its 22 activation energies are 30 kJ/mol (51%) too low on average. No molecule tested an oxidation, fluoride's attack on Si, or any bond of Si or Ge but Si–O, and nothing tested HfO₂, ZrO₂, a low-k film or any III–V compound but AlN. For metals, ωB97M-V's barriers are 15 kJ/mol (29%) too low on average for eight exchanges on dissolved Al and Ga. Against nine etch rates of metals' oxides they are 44 (54%) too low, and order only 8 of 14 clear pairs rightly. In our own tests, three new searches in place of the one, with an earlier and less thorough way of following them up, moved 102 barriers by 4 kJ/mol (6%) on average, 13 of them by over 10, and by at most 26. Converging and vibrating the structures again in a triple-zeta basis on every atom moved 21 smaller cases' barriers by 1.2 kJ/mol (1.4%) on average, and by at most 4. The forces leave out the grid's response. Adding it, on a finer grid, moved 34 structures' free energies by 0.3 kJ/mol on average (0.4% of a typical barrier), and by at most 3.", "separate_reactants": {"about": "The zero of every level is the cluster alone at 1 mol/L, and the etchant together with its waters at 1 mol/L, each in the continuum. The cluster's form has NH₂(Sc)(Sc) and OH(Sc) in place of the named form's NH(Sc)(Sc) and OH₂(Sc), since none was found that is clearly lower by ωB97M-V. Its metal has taken up no more water there, so the other levels include any that it then binds. The etchant's waters are arranged as in a further search, for forms with fewer hydrogen bonds, whose softer vibrations lower the free energy. ", "cluster": {"centre": "Sc6", "centre's_charge": 1.5, "centre's_neighbours": [{"atoms": "Sc6–N5", "group": "NH₂(Sc), which leaves", "length_ang": 2.169, "bond_order": 0.47, "charge": -1.04, "hydrogen_bonds_accepted": 0}, {"atoms": "Sc6–O7", "group": "OH", "length_ang": 1.941, "bond_order": 0.81, "charge": -0.92, "hydrogen_bonds_accepted": 0, "angle_from_the_leaving_atom": 107}, {"atoms": "Sc6–O8", "group": "OH", "length_ang": 2.007, "bond_order": 0.61, "charge": -0.88, "hydrogen_bonds_accepted": 1, "angle_from_the_leaving_atom": 104}, {"atoms": "Sc6–F9", "group": "F", "length_ang": 1.923, "bond_order": 0.66, "charge": -0.62, "hydrogen_bonds_accepted": 0, "angle_from_the_leaving_atom": 109}], "highest_filled_eV": -10.675, "lowest_empty_eV": 0.479}, "etchant_with_its_waters": {"molecules": "HF₂⁻ + 3 H₂O", "highest_filled_eV": -11.33, "imaginary_modes_counted_as_real_per_cm": ["52i"]}}, "mechanism": "binding first: the metal takes a new group, beside its waters or in place of one, and the bond breaks afterwards", "lowest_path_found": [{"point": "the reactants' complex", "molecules": "Sc₂H₁₅NO₈F⁺ + 2 F⁻", "free_energy_at_25_C_kJ_per_mol": {"ωB97M-V": -76.8, "PBE0-D3(BJ)": -60.6, "r²SCAN-D4": -78.5, "LC-ωPBE-D3(BJ)": -67.3, "ωB97M-V in C-PCM": -103.5}, "energy_without_thermal_terms_by_ωB97M-V_kJ_per_mol": -173.6, "centre": "Sc6", "centre's_charge": 1.37, "centre's_neighbours": [{"atoms": "Sc6–N5", "group": "NH₂(Sc), which leaves", "length_ang": 2.274, "bond_order": 0.36, "charge": -1.04, "hydrogen_bonds_accepted": 0}, {"atoms": "Sc6–O7", "group": "OH₂", "length_ang": 2.16, "bond_order": 0.38, "charge": -0.73, "hydrogen_bonds_accepted": 0, "angle_from_the_leaving_atom": 87}, {"atoms": "Sc6–O8", "group": "OH₂", "length_ang": 2.215, "bond_order": 0.33, "charge": -0.73, "hydrogen_bonds_accepted": 0, "angle_from_the_leaving_atom": 89}, {"atoms": "Sc6–F9", "group": "F", "length_ang": 1.971, "bond_order": 0.6, "charge": -0.64, "hydrogen_bonds_accepted": 0, "angle_from_the_leaving_atom": 175}, {"atoms": "Sc6–O13", "group": "OH₂", "length_ang": 2.276, "bond_order": 0.28, "charge": -0.77, "hydrogen_bonds_accepted": 0, "angle_from_the_leaving_atom": 89}, {"atoms": "Sc6–O14", "group": "OH", "length_ang": 1.993, "bond_order": 0.74, "charge": -0.94, "hydrogen_bonds_accepted": 0, "angle_from_the_leaving_atom": 91}], "imaginary_modes_counted_as_real_per_cm": ["60i"]}, {"point": "saddle 1", "what": "Between the two ends of its descents, Sc6–F10 forms.", "unstable_mode_per_cm": "130i", "that_mode_mostly_changes": ["Sc6–F10"], "free_energy_at_25_C_kJ_per_mol": {"ωB97M-V": -46.3, "PBE0-D3(BJ)": -26.1, "r²SCAN-D4": -53.0, "LC-ωPBE-D3(BJ)": -32.1, "ωB97M-V in C-PCM": -74.2}, "energy_without_thermal_terms_by_ωB97M-V_kJ_per_mol": -165.0, "centre": "Sc6", "centre's_charge": 1.46, "centre's_neighbours": [{"atoms": "Sc6–N5", "group": "NH₂(Sc), which leaves", "length_ang": 2.175, "bond_order": 0.47, "charge": -1.02, "hydrogen_bonds_accepted": 0}, {"atoms": "Sc6–O7", "group": "OH₂", "length_ang": 2.209, "bond_order": 0.34, "charge": -0.73, "hydrogen_bonds_accepted": 0, "angle_from_the_leaving_atom": 79}, {"atoms": "Sc6–O8", "group": "OH", "length_ang": 1.989, "bond_order": 0.66, "charge": -0.9, "hydrogen_bonds_accepted": 1, "angle_from_the_leaving_atom": 116}, {"atoms": "Sc6–F9", "group": "F", "length_ang": 1.937, "bond_order": 0.65, "charge": -0.62, "hydrogen_bonds_accepted": 0, "angle_from_the_leaving_atom": 132}, {"atoms": "Sc6–F10", "group": "F", "length_ang": 2.77, "bond_order": 0.11, "charge": -0.7, "hydrogen_bonds_accepted": 2, "angle_from_the_leaving_atom": 73}, {"atoms": "Sc6–O14", "group": "OH₂", "length_ang": 2.22, "bond_order": 0.32, "charge": -0.75, "hydrogen_bonds_accepted": 0, "angle_from_the_leaving_atom": 90}]}, {"point": "intermediate 1", "what": "an intermediate with the bond whole, and a new group other than water on the metal", "molecules": "Sc₂H₁₃NO₇F₂ + F⁻ + H₂O", "free_energy_at_25_C_kJ_per_mol": {"ωB97M-V": -106.9, "PBE0-D3(BJ)": -88.4, "r²SCAN-D4": -109.6, "LC-ωPBE-D3(BJ)": -93.5, "ωB97M-V in C-PCM": -138.3}, "energy_without_thermal_terms_by_ωB97M-V_kJ_per_mol": -216.3, "centre": "Sc6", "centre's_charge": 1.39, "centre's_neighbours": [{"atoms": "Sc6–N5", "group": "NH₂(Sc), which leaves", "length_ang": 2.262, "bond_order": 0.38, "charge": -1.03, "hydrogen_bonds_accepted": 0}, {"atoms": "Sc6–O7", "group": "OH", "length_ang": 2.044, "bond_order": 0.59, "charge": -0.88, "hydrogen_bonds_accepted": 1, "angle_from_the_leaving_atom": 88}, {"atoms": "Sc6–O8", "group": "OH₂", "length_ang": 2.274, "bond_order": 0.28, "charge": -0.77, "hydrogen_bonds_accepted": 0, "angle_from_the_leaving_atom": 88}, {"atoms": "Sc6–F9", "group": "F", "length_ang": 2.018, "bond_order": 0.51, "charge": -0.63, "hydrogen_bonds_accepted": 1, "angle_from_the_leaving_atom": 171}, {"atoms": "Sc6–F11", "group": "F", "length_ang": 1.958, "bond_order": 0.61, "charge": -0.64, "hydrogen_bonds_accepted": 0, "angle_from_the_leaving_atom": 92}, {"atoms": "Sc6–O12", "group": "OH₂", "length_ang": 2.274, "bond_order": 0.28, "charge": -0.76, "hydrogen_bonds_accepted": 0, "angle_from_the_leaving_atom": 84}]}, {"point": "saddle 2", "what": "Between the two ends of its descents, Sc6–F11 forms.", "unstable_mode_per_cm": "120i", "that_mode_mostly_changes": ["Sc6–F11"], "free_energy_at_25_C_kJ_per_mol": {"ωB97M-V": -77.4, "PBE0-D3(BJ)": -51.7, "r²SCAN-D4": -81.0, "LC-ωPBE-D3(BJ)": -59.9, "ωB97M-V in C-PCM": -102.7}, "energy_without_thermal_terms_by_ωB97M-V_kJ_per_mol": -189.7, "centre": "Sc6", "centre's_charge": 1.42, "centre's_neighbours": [{"atoms": "Sc6–N5", "group": "NH₂(Sc), which leaves", "length_ang": 2.245, "bond_order": 0.4, "charge": -1.02, "hydrogen_bonds_accepted": 0}, {"atoms": "Sc6–O7", "group": "OH₂", "length_ang": 2.295, "bond_order": 0.27, "charge": -0.74, "hydrogen_bonds_accepted": 0, "angle_from_the_leaving_atom": 129}, {"atoms": "Sc6–O8", "group": "OH₂", "length_ang": 2.232, "bond_order": 0.34, "charge": -0.72, "hydrogen_bonds_accepted": 0, "angle_from_the_leaving_atom": 74}, {"atoms": "Sc6–F9", "group": "F", "length_ang": 1.974, "bond_order": 0.59, "charge": -0.65, "hydrogen_bonds_accepted": 0, "angle_from_the_leaving_atom": 148}, {"atoms": "Sc6–F10", "group": "F", "length_ang": 1.977, "bond_order": 0.56, "charge": -0.62, "hydrogen_bonds_accepted": 1, "angle_from_the_leaving_atom": 88}, {"atoms": "Sc6–F11", "group": "F", "length_ang": 2.677, "bond_order": 0.13, "charge": -0.67, "hydrogen_bonds_accepted": 3, "angle_from_the_leaving_atom": 70}, {"atoms": "Sc6–O13", "group": "OH₂", "length_ang": 2.215, "bond_order": 0.32, "charge": -0.75, "hydrogen_bonds_accepted": 0, "angle_from_the_leaving_atom": 97}]}, {"point": "intermediate 2", "what": "an intermediate with the bond whole, and a new group other than water on the metal", "molecules": "Sc₂H₁₁NO₆F₃⁻ + 2 H₂O", "free_energy_at_25_C_kJ_per_mol": {"ωB97M-V": -134.2, "PBE0-D3(BJ)": -114.5, "r²SCAN-D4": -134.7, "LC-ωPBE-D3(BJ)": -120.0, "ωB97M-V in C-PCM": -171.4}, "energy_without_thermal_terms_by_ωB97M-V_kJ_per_mol": -236.6, "centre": "Sc6", "centre's_charge": 1.41, "centre's_neighbours": [{"atoms": "Sc6–N5", "group": "NH₂(Sc), which leaves", "length_ang": 2.261, "bond_order": 0.38, "charge": -1.04, "hydrogen_bonds_accepted": 0}, {"atoms": "Sc6–O7", "group": "OH₂", "length_ang": 2.267, "bond_order": 0.28, "charge": -0.76, "hydrogen_bonds_accepted": 0, "angle_from_the_leaving_atom": 91}, {"atoms": "Sc6–O8", "group": "OH₂", "length_ang": 2.243, "bond_order": 0.3, "charge": -0.75, "hydrogen_bonds_accepted": 0, "angle_from_the_leaving_atom": 80}, {"atoms": "Sc6–F9", "group": "F", "length_ang": 1.993, "bond_order": 0.53, "charge": -0.62, "hydrogen_bonds_accepted": 1, "angle_from_the_leaving_atom": 91}, {"atoms": "Sc6–F10", "group": "F", "length_ang": 1.96, "bond_order": 0.6, "charge": -0.65, "hydrogen_bonds_accepted": 0, "angle_from_the_leaving_atom": 93}, {"atoms": "Sc6–F11", "group": "F", "length_ang": 1.98, "bond_order": 0.58, "charge": -0.66, "hydrogen_bonds_accepted": 0, "angle_from_the_leaving_atom": 166}]}, {"point": "saddle 3", "what": "Between the two ends of its descents, Sc6–N5 breaks and H22 moves from O8 to N5.", "unstable_mode_per_cm": "1060i", "that_mode_mostly_changes": ["N5–H22", "O8–H22"], "free_energy_at_25_C_kJ_per_mol": {"ωB97M-V": -85.6, "PBE0-D3(BJ)": -64.4, "r²SCAN-D4": -96.1, "LC-ωPBE-D3(BJ)": -71.3, "ωB97M-V in C-PCM": -108.8}, "energy_without_thermal_terms_by_ωB97M-V_kJ_per_mol": -182.6, "centre": "Sc6", "centre's_charge": 1.4, "centre's_neighbours": [{"atoms": "Sc6–N5", "group": "NH₂(Sc), which leaves", "length_ang": 2.538, "bond_order": 0.2, "charge": -0.97, "hydrogen_bonds_accepted": 1}, {"atoms": "Sc6–O7", "group": "OH", "length_ang": 2.054, "bond_order": 0.55, "charge": -0.89, "hydrogen_bonds_accepted": 1, "angle_from_the_leaving_atom": 107}, {"atoms": "Sc6–O8", "group": "OH₂", "length_ang": 2.239, "bond_order": 0.31, "charge": -0.85, "hydrogen_bonds_accepted": 0, "angle_from_the_leaving_atom": 63}, {"atoms": "Sc6–F9", "group": "F", "length_ang": 1.942, "bond_order": 0.65, "charge": -0.62, "hydrogen_bonds_accepted": 0, "angle_from_the_leaving_atom": 155}, {"atoms": "Sc6–F10", "group": "F", "length_ang": 2.02, "bond_order": 0.46, "charge": -0.63, "hydrogen_bonds_accepted": 1, "angle_from_the_leaving_atom": 80}, {"atoms": "Sc6–F11", "group": "F", "length_ang": 2.002, "bond_order": 0.5, "charge": -0.62, "hydrogen_bonds_accepted": 1, "angle_from_the_leaving_atom": 81}], "other_changing_bonds": [{"atoms": "N5–H22", "length_ang": 1.36, "bond_order": 0.37}, {"atoms": "O8–H22", "length_ang": 1.171, "bond_order": 0.46}], "other_imaginary_modes_counted_as_real_per_cm": ["35i"]}, {"point": "the products' complex", "molecules": "ScH₉NO₅⁻ + ScH₆O₃F₃", "free_energy_at_25_C_kJ_per_mol": {"ωB97M-V": -205.0, "PBE0-D3(BJ)": -175.3, "r²SCAN-D4": -204.9, "LC-ωPBE-D3(BJ)": -190.5, "ωB97M-V in C-PCM": -244.1}, "energy_without_thermal_terms_by_ωB97M-V_kJ_per_mol": -292.1, "centre": "Sc6", "centre's_charge": 1.41, "centre's_neighbours": [{"atoms": "Sc6–N5", "group": "NH₃(Sc), which leaves", "length_ang": 6.609, "bond_order": 0, "charge": -0.81, "hydrogen_bonds_accepted": 0}, {"atoms": "Sc6–O7", "group": "OH₂", "length_ang": 2.215, "bond_order": 0.32, "charge": -0.77, "hydrogen_bonds_accepted": 0}, {"atoms": "Sc6–O8", "group": "OH₂", "length_ang": 2.217, "bond_order": 0.32, "charge": -0.77, "hydrogen_bonds_accepted": 0}, {"atoms": "Sc6–F9", "group": "F", "length_ang": 1.964, "bond_order": 0.59, "charge": -0.66, "hydrogen_bonds_accepted": 0}, {"atoms": "Sc6–F10", "group": "F", "length_ang": 1.964, "bond_order": 0.59, "charge": -0.66, "hydrogen_bonds_accepted": 0}, {"atoms": "Sc6–F11", "group": "F", "length_ang": 1.965, "bond_order": 0.59, "charge": -0.66, "hydrogen_bonds_accepted": 0}, {"atoms": "Sc6–O12", "group": "OH₂", "length_ang": 2.211, "bond_order": 0.32, "charge": -0.77, "hydrogen_bonds_accepted": 0}]}], "barrier": {"at_25_C_kJ_per_mol": {"ωB97M-V": 48.6, "PBE0-D3(BJ)": 50.1, "r²SCAN-D4": 38.6, "LC-ωPBE-D3(BJ)": 48.7, "ωB97M-V in C-PCM": 62.6}, "range_over_the_methods_kJ_per_mol": 24.0, "that_range_as_percent_of_ωB97M-V's_barrier": 49, "by_ωB97M-V_it_runs": "from intermediate 2 to saddle 3", "its_parts_by_ωB97M-V_kJ_per_mol": {"energy_in_a_vacuum": 82.6, "the_continuum": -28.6, "zero_point_energy": -9.3, "thermal_enthalpy": -1.7, "minus_T_times_entropy": 5.6}, "the_same_rise_by_the_structures'_B3LYP-D4_kJ_per_mol": 56.7}, "rates": [{"celsius": 25, "barrier_by_ωB97M-V_kJ_per_mol": 48.6, "log10_of_the_rate_per_second_with_1_mol_per_L_of_etchant": {"ωB97M-V": 4.3, "PBE0-D3(BJ)": 4.0, "r²SCAN-D4": 6.0, "LC-ωPBE-D3(BJ)": 4.3, "ωB97M-V in C-PCM": 1.8}}, {"celsius": 80, "barrier_by_ωB97M-V_kJ_per_mol": 49.6, "log10_of_the_rate_per_second_with_1_mol_per_L_of_etchant": {"ωB97M-V": 5.5, "PBE0-D3(BJ)": 5.3, "r²SCAN-D4": 7.0, "LC-ωPBE-D3(BJ)": 5.5, "ωB97M-V in C-PCM": 3.5}}], "net_reaction": {"about": "That bond's reaction with the neutral reagent, between separate molecules in the continuum with no explicit water, each at 1 mol/L but for water, which is pure. The form of [OH][Sc]([OH])(<-[OH2])[NH][Sc]([OH])(<-[OH2])[F] that is used has NH₂(Sc)(Sc) and OH(Sc) in place of the named form's NH(Sc)(Sc) and OH₂(Sc), since none was found that is clearly lower by ωB97M-V. The form of [NH2][Sc]([OH])([OH])<-[OH2] that is used has NH₃(Sc) and OH(Sc) in place of the named form's NH₂(Sc) and OH₂(Sc), since none was found that is clearly lower by ωB97M-V. Against eight measured equilibria, ωB97M-V's net reactions are 28 kJ/mol (109%) too favourable for the four in which HF replaces a borate's OH, and 6 (47%) off on average for the rest. Against the NBS tables (Wagman et al., J. Phys. Chem. Ref. Data 11, Suppl. 2, 1982), ωB97M-V in SMD hydrates a lone HF 14 kJ/mol (43%) too weakly, and a water 4 kJ/mol (16%) too strongly, which by itself makes the side with HF too high.", "smiles": "F + [OH][Sc]([OH])(<-[OH2])[NH][Sc]([OH])(<-[OH2])[F] >> [NH2][Sc]([OH])([OH])<-[OH2] + [OH][Sc](<-[OH2])([F])[F]", "free_energy_at_25_C_kJ_per_mol": {"ωB97M-V": -117.8, "PBE0-D3(BJ)": -109.8, "r²SCAN-D4": -116.9, "LC-ωPBE-D3(BJ)": -118.2, "CCSD(T)": -114.5, "ωB97M-V in C-PCM": -110.2}, "energy_without_thermal_terms_by_ωB97M-V_kJ_per_mol": -102.0}, "other_saddles_or_held_points": {"about": "These are the structures' own B3LYP-D4 energies, with no thermal terms, above the reactants' complex. None is on the paths above.", "list": [{"between": ["the products' complex", "intermediate 1"], "is_a_saddle": true, "energy_kJ_per_mol": 10.2, "changing_bonds_ang": ["N–Sc 2.99", "N–H 1.68", "O–H 1.02"]}]}, "starts_in_the_search": 10881, "series": ["M(OH)F(H₂O)–NHM(OH)₂(H₂O), in which what changes is the element M", "Sc(OH)F(H₂O)–NHSc(OH)₂(H₂O) with each etchant"], "structures_ang": {"the separate cluster": ["O 1.327 1.526 -0.744", "Sc -0.676 1.460 -0.039", "O -0.676 1.663 1.877", "O -1.820 2.627 -1.067", "N -1.142 -0.612 -0.414", "Sc 0.516 -1.972 -0.096", "O 0.380 -2.625 1.726", "O 2.148 -0.828 -0.343", "F 0.435 -3.358 -1.425", "H 1.531 1.845 -1.637", "H -1.062 2.280 2.512", "H -2.360 3.394 -0.833", "H -1.482 -0.716 -1.378", "H -1.925 -0.901 0.185", "H 0.114 -3.496 2.053", "H 1.775 0.596 -0.621", "H 2.917 -0.884 0.242"], "the reactants' complex": ["O 0.458 0.548 2.365", "Sc 1.003 1.415 0.638", "O 2.294 2.902 0.395", "O -0.547 2.923 0.824", "N -0.013 0.509 -1.026", "Sc -1.193 -1.422 -0.795", "O -2.660 -0.269 0.293", "O 0.583 -2.548 -1.490", "F -2.239 -3.049 -0.417", "F 2.238 -2.486 0.417", "F -2.875 2.163 0.615", "O 2.650 -0.009 0.451", "O -0.175 -1.759 1.213", "O -1.899 -1.258 -2.651", "H -2.758 0.748 0.428", "H 3.251 2.783 0.331", "H -0.436 3.745 0.324", "H -1.536 2.639 0.734", "H -0.663 1.182 -1.445", "H -3.285 -0.706 0.890", "H 1.339 -2.573 -0.820", "H 0.962 -2.293 -2.344", "H 0.659 0.299 -1.771", "H 2.523 -1.018 0.430", "H 3.388 0.199 -0.141", "H 0.734 -2.126 1.081", "H -0.023 -0.920 1.741", "H -0.185 0.939 2.973", "H -1.596 -0.557 -3.243"], "saddle 1": ["O -1.421 1.952 0.982", "Sc 0.442 1.442 0.310", "O 0.975 3.111 -0.601", "O 0.212 -0.237 1.855", "N -0.465 0.441 -1.447", "Sc -1.480 -1.434 -1.021", "O -2.799 0.016 -0.001", "O -1.012 -2.325 0.695", "F -3.138 -2.186 -1.684", "F 1.224 -1.990 -1.237", "F 2.816 -0.279 2.305", "O 2.190 0.126 -0.236", "O 1.833 2.025 2.001", "O -0.572 -2.339 -2.833", "H -1.783 2.796 0.677", "H 1.614 3.763 -0.288", "H 1.125 -0.484 2.146", "H -0.217 -1.066 1.497", "H -1.128 1.113 -1.847", "H -2.323 0.807 0.447", "H -3.444 -0.332 0.632", "H -1.727 -2.648 1.262", "H 0.250 0.301 -2.166", "H 2.610 -0.139 0.622", "H 1.852 -0.731 -0.650", "H 2.482 2.709 1.778", "H 2.357 1.195 2.248", "H -0.815 -3.251 -3.053", "H 0.341 -2.355 -2.392"], "intermediate 1": ["O -3.277 -0.395 2.638", "Sc -1.546 -0.337 1.727", "O 0.217 -0.528 2.680", "O -1.325 1.844 1.735", "N -1.471 -0.127 -0.422", "Sc 0.522 -0.635 -1.362", "O 0.416 -2.466 -0.460", "O 1.524 0.236 0.485", "F 2.391 -0.805 -2.103", "F 0.601 2.702 0.381", "F -0.316 -1.076 -3.076", "O 0.555 1.565 -1.935", "O -1.411 -2.490 1.305", "O 3.085 1.551 -3.083", "H -3.534 -0.870 3.440", "H 0.475 -1.389 3.039", "H 1.394 1.777 -2.404", "H -0.550 2.237 1.199", "H -2.139 -0.764 -0.866", "H 1.212 -2.966 -0.232", "H 1.167 -0.125 1.347", "H 1.317 1.205 0.530", "H -1.325 2.291 2.596", "H -1.750 0.808 -0.732", "H 0.548 2.128 -1.108", "H -2.201 -2.920 0.944", "H -0.665 -2.588 0.592", "H 2.965 0.611 -2.803", "H 3.120 1.527 -4.051"], "saddle 2": ["O -1.009 0.246 -2.963", "Sc -1.769 -0.481 -1.206", "O -0.797 -2.264 -1.463", "O -0.050 2.029 3.302", "N -0.653 1.062 -0.152", "Sc 1.508 0.580 0.217", "O 2.492 -0.395 2.046", "O 1.318 0.891 -1.985", "F 3.378 0.719 -0.396", "F 1.649 2.304 1.174", "F 0.015 -0.410 2.206", "O -2.034 -1.162 0.926", "O 1.377 -1.576 -0.276", "O -3.727 -0.299 -1.459", "H -1.410 1.034 -3.358", "H 1.616 -0.549 2.485", "H 0.571 2.357 2.620", "H -2.215 -2.102 1.076", "H -0.674 1.931 -0.693", "H 2.988 0.214 2.615", "H 0.453 0.649 -2.460", "H 2.059 0.567 -2.518", "H -0.607 -2.541 -2.371", "H -1.230 -0.926 1.490", "H -1.044 1.301 0.762", "H 1.558 -2.207 0.436", "H 0.543 -1.919 -0.764", "H -4.152 -0.142 -2.313", "H -0.152 1.090 3.021"], "intermediate 2": ["O 0.040 -0.629 -2.633", "Sc -0.739 -0.879 -0.762", "O 0.686 -2.224 -0.223", "O -2.660 -1.267 -1.244", "N -0.181 1.145 -0.261", "Sc 2.008 1.670 -0.055", "O 2.534 -0.498 0.344", "O 1.945 1.080 -2.218", "F 1.802 1.839 1.920", "F 1.683 3.564 -0.447", "F 3.974 1.830 -0.225", "O -1.483 -1.046 1.361", "O -4.113 -0.396 0.796", "O 0.022 0.309 3.143", "H -0.516 -0.339 -3.369", "H 3.365 -0.769 -0.073", "H -2.975 -1.230 -2.158", "H -0.953 -0.550 2.041", "H -0.511 1.762 -1.010", "H 1.860 -1.231 0.144", "H 2.770 0.756 -2.608", "H 1.223 0.396 -2.454", "H 0.526 -2.801 0.537", "H -2.419 -0.752 1.436", "H -0.650 1.478 0.585", "H -3.708 -0.736 -0.055", "H -4.755 -1.071 1.063", "H 0.521 -0.285 3.724", "H 0.705 0.874 2.701"], "saddle 3": ["O 1.334 -0.994 -1.148", "Sc -0.585 0.037 -1.605", "O -1.687 -1.707 -0.838", "O -0.452 -0.805 -3.415", "N -0.930 0.763 0.621", "Sc 0.095 -0.930 2.209", "O 1.196 -2.226 1.058", "O -1.209 0.652 3.109", "F 0.425 -1.732 3.946", "F -1.606 -1.908 1.729", "F 1.614 0.372 2.143", "O -2.120 1.227 -2.081", "O 2.651 1.619 0.084", "O 0.827 1.729 -1.827", "H 0.826 -3.106 0.901", "H 1.321 -1.534 -0.267", "H -1.144 -0.652 -4.073", "H -2.420 1.274 -2.999", "H -0.487 1.676 0.476", "H -1.707 -1.860 0.150", "H 3.038 2.447 0.404", "H -1.147 0.869 1.960", "H -1.541 -2.568 -1.258", "H -0.736 1.359 3.573", "H -1.919 0.913 0.391", "H 2.155 -0.480 -1.133", "H 2.263 1.176 0.883", "H 0.420 2.606 -1.888", "H 1.525 1.783 -1.108"], "the products' complex": ["O 3.332 -0.304 -0.503", "Sc 1.325 0.723 0.116", "O -0.449 1.725 0.377", "O 0.949 -0.822 1.433", "N 1.974 2.274 -1.556", "Sc -3.004 -1.611 0.397", "O -2.605 0.500 -0.141", "O -1.490 -1.245 1.974", "F -4.332 -1.108 1.753", "F -3.032 -3.541 0.761", "F -4.242 -1.629 -1.129", "O -1.260 -2.045 -0.891", "O 0.558 -0.397 -1.472", "O 2.478 1.807 1.382", "H -0.486 -1.073 1.777", "H 3.246 -1.184 -0.904", "H 1.532 -0.988 2.186", "H -0.828 -2.904 -0.780", "H 1.962 3.236 -1.208", "H -0.539 2.347 1.112", "H -0.512 -1.363 -1.145", "H 1.363 2.256 -2.376", "H -2.902 0.813 -1.007", "H -1.739 -0.642 2.689", "H 2.922 2.102 -1.898", "H -1.731 1.012 0.081", "H 0.442 -0.054 -2.367", "H 3.079 2.523 1.137", "H 3.990 -0.405 0.203"]}, "run_times": ["search by a learned potential (OrbMol-v2) plus a model of solvation (29 atoms): 642 s on 32 vCPUs (AMD EPYC).", "convergence of saddles, with the descents to their ends, by B3LYP-D4 in C-PCM water, in PySCF, 8 runs (29 atoms): 591 to 1,514 s each on 16 vCPUs (AMD EPYC, Intel Xeon).", "relaxation of the lowest candidates by B3LYP-D4 in C-PCM water, in PySCF, 8 runs (29 atoms): 179 to 770 s each on 16 vCPUs (AMD EPYC, Intel Xeon).", "search by a learned potential (OrbMol-v2) plus a model of solvation, 10 runs (11 to 29 atoms): 44 to 1,436 s each on 16 vCPUs (AMD EPYC, Intel Xeon).", "vibrations by B3LYP-D4 in C-PCM water, in PySCF, 10 runs (29 atoms): 742 to 1,536 s each on 32 vCPUs (AMD EPYC, Intel Xeon).", "def2-TZVPD single points in PySCF, in four functionals in SMD water, and in ωB97M-V also in C-PCM and a vacuum, 15 runs (29 atoms): 929 to 1,690 s each on 8 vCPUs (AMD EPYC, Intel Xeon).", "relaxation of the lowest candidates by B3LYP-D4 in C-PCM water, in PySCF (17 atoms): 390 s on 8 vCPUs (AMD EPYC).", "vibrations by B3LYP-D4 in C-PCM water, in PySCF (17 atoms): 359 s on 16 vCPUs (AMD EPYC).", "relaxation of the lowest candidates by B3LYP-D4 in C-PCM water, in PySCF, 7 runs (2 to 12 atoms): 12 to 150 s each on 4 vCPUs (AMD EPYC, Intel Xeon).", "vibrations by B3LYP-D4 in C-PCM water, in PySCF, 6 runs (2 to 12 atoms): 7 to 189 s each on 4 vCPUs (AMD EPYC, Intel Xeon).", "def2-TZVPD single points in PySCF, in four functionals in SMD water, and in ωB97M-V also in C-PCM and a vacuum, 6 runs (2 to 17 atoms): 11 to 539 s each on 4 vCPUs (AMD EPYC, Intel Xeon).", "search by a learned potential (OrbMol-v2) plus a model of solvation, 2 runs (2 to 8 atoms): 11 to 172 s each on 4 vCPUs (AMD EPYC)."]}